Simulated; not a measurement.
{"formula": "CsNaPo", "space_group": "P4/nmm", "property": "refractive index and optical absorption", "method": {"name": "r²SCAN with spin–orbit coupling, by independent particles, with the shift that would give HSE06's gap without the coupling, and without excitons, local fields or phonons", "program": "dft", "known_error": "In our tests it missed 15 measured gaps of compounds of Tl, Pb or Bi by 0.4 eV on average, mostly too low, and eight refractive indices were 4% too high."}, "notes": ["Each transition is smeared by 0.1 eV, which limits how well an onset is placed.", "The remaining notes are on the crystal's structure and ground state.", "Nearly all the compounds of Po from which the hull is built are copies of like elements' compounds, so a missing competing phase is likelier than usual.", "Without spin–orbit coupling, the gap in r²SCAN+rVV10 of a compound of Pb, Bi or Po can be far wider than the real one, as it is in PbTe and Bi₂Te₃.", "With spin–orbit coupling a gap in r²SCAN+rVV10 is usually too narrow, so it needn't be nearer the real one than the gap without."], "caution": "Some of these results are doubtful; see the notes after them.", "values": {"refractive_index_at_long_wavelengths": 2.24, "electronic_permittivity": 5.0, "refractive_index_at_589_nm": 2.51, "refractive_index_at_589_nm_by_polarisation": {"across c": 2.5, "along c": 2.53}, "birefringence_at_long_wavelengths": 0.006, "birefringence_at_589_nm": 0.032, "abbe_number": null, "onset_of_direct_absorption_at_1_per_μm_eV": 1.67, "onset_above_band_gap_eV": 0.21, "onset_of_direct_absorption_at_10_per_μm_eV": 2.79, "direct_absorption_at_589_nm_per_μm": 4.3, "efficiency_of_an_ideal_solar_cell_0.5_μm_thick_by_direct_absorption_percent": 25.2}, "structure": {"origin_choice": 2, "cell": {"a": 5.393, "c": 8.683}, "sites": [["Cs", "2c", 0.25, 0.25, 0.3429], ["Na", "2a", 0.75, 0.25, 0], ["Po", "2c", 0.25, 0.25, 0.7971]], "relaxed_in": "r²SCAN+rVV10", "starting_structure": "a guess, made by putting other elements into another crystal's structure, with its cell estimated from like compounds, by learned potentials and a fit to DFT's volumes"}, "ground_state": {"method": "r²SCAN+rVV10", "program": "dft", "energy_above_hull_meV_per_atom": 0, "magnetic_order": "none"}, "notes_on_the_results": {"notes": ["Every transition is moved up by 0.15 eV, which without the coupling would make the least direct gap 2.21 eV, as in HSE06. The coupling narrows r²SCAN's least direct gap by 0.63 eV, to 1.43 eV, which the shift makes 1.57 eV. It narrows r²SCAN's band gap by 0.66 eV, and the same change turns the 2.12 eV in HSE06 into 1.46 eV.", "Some polarisation reaches 1 per μm at 1.63 eV, and at 1.76 eV all of them do, a spread of 0.13 eV. By axis, it is first reached at 1.63 eV across c and 1.76 eV along c.", "Up to 9 eV, the mean ε₂, smoothed by 0.1 eV, has a peak of 7.5 at 4.2 eV.", "Light of 589 nm lies above the direct gap, so the index there is the real part of a complex one, which we haven't tested and which can change fast with the wavelength. The mean index rises by 0.0748 from 656 to 486 nm, for an Abbe number of 20.2, which doesn't count, since the crystal absorbs at or near those wavelengths.", "Sunlight (AM1.5G) offers 30.4 mA/cm² above the band gap of 1.46 eV, of which a film 500 nm thick on a mirror, with no reflection at its front, absorbs 23.6 by direct transitions. With only the radiative loss of a perfect absorber with that gap, a film's efficiency would be 25.2%.", "Without the coupling, by the same functional and shift, absorption would reach 1 per μm at 2.25 eV, which is 0.13 eV above its band gap of 2.12 eV; the spread between polarisations would be 0.17 eV; the index at 589 nm would be 2.43; a film's efficiency would be 16.1%."]}, "run_times": {"this_property": ["r²SCAN single point, 2 runs (6 atoms): 6 s (36 k-points) and 11 s (150 k-points) on 4 vCPUs (Intel Xeon).", "r²SCAN single point with band energies, 2 runs (6 atoms, 36 k-points): 9 s (bands at 12 k-points) and 15 s (bands at 44 k-points) on 4 vCPUs (Intel Xeon).", "HSE06 single point with band energies (6 atoms, 75 k-points, bands at 3 k-points): 22 s on 16 vCPUs (Intel Xeon).", "r²SCAN+SOC single point with band energies (6 atoms, 36 k-points, with a search for the band edges over many further k-points): 88 s on 16 vCPUs (Intel Xeon).", "r²SCAN+SOC single point with independent-particle optics (6 atoms, 75 k-points, 9,375-point k-mesh for the optics, 86 empty bands): 27 min on 32 vCPUs (Intel Xeon).", "r²SCAN single point with independent-particle optics (6 atoms, 75 k-points, 9,375-point k-mesh for the optics, 43 empty bands): 2.4 min on 16 vCPUs (Intel Xeon).", "r²SCAN single point with independent-particle optics (6 atoms, 64 k-points, 43 empty bands, k·p interpolation between the k-points): 77 s on 4 vCPUs (AMD EPYC).", "Together these used 15 vCPU-hours."]}}